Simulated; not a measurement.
{"formula": "LiRaBiSe3", "space_group": "P2_1/m", "property": "orbital make-up of the electronic states", "method": {"name": "r²SCAN+rVV10, with Löwdin's projections of the states", "program": "our DFT code", "known_error": "In our tests on 61 crystals, our DFT code and VASP agreed within 0.05 eV on a centre and 1 point on a share nine times in ten, but another choice of orbitals often changes a share by 10 to 60% of itself, and typically moves a centre by 0.1 eV, or by 0.3 for an early metal's d and 0.7 for a metal's p."}, "notes": ["Our DFT code projects the states on free atoms' orbitals, made orthogonal by Löwdin's method, and our own script averages over energy, so counts and shares are approximate.", "A shell's centre is the mean energy of the middle 80% of its filled states, over all its element's atoms, and its marks are the means around their 10% and 90% points. Its count includes its share of the bonds, so a formally empty shell has one too.", "Energies are from the valence-band top, and states are counted down to −17 eV. A shell may have gaps between its marks, so its centre is a mean and needn't be a level. Weight in a distant band can pull a mark far out, and the centre too.", "The shares of the highest filled and the lowest empty state are means over any states that are degenerate with them. Those within 0.3 eV can differ, since a flatter band nearby can outweigh that state.", "The rest of the states lies in shells that aren't named, such as most elements' outer s, or in no orbital, as between the atoms. Most metals' empty p shells aren't projected on, so their neighbours' counts and shares take in part of that weight.", "The empty d shell of Ra is projected on for the shares, and not for the counts.", "The d shell of Ra is wide enough to take in part of the neighbours' states, so its weight in the filled states can be too high.", "These states are calculated without spin–orbit coupling, which would split Bi 6p and Se 4p.", "The remaining notes are on the crystal's structure and ground state.", "Nearly all the compounds of Ra from which the hull is built are copies of like elements' compounds, so a missing competing phase is likelier than usual.", "Without spin–orbit coupling, the gap in r²SCAN+rVV10 of a compound of Pb, Bi or Po can be far wider than the real one, as it is in PbTe and Bi₂Te₃.", "With spin–orbit coupling a gap in r²SCAN+rVV10 is usually too narrow, so it needn't be nearer the real one than the gap without."], "structure": {"cell": {"a": 8.962, "b": 4.34, "c": 9.427, "beta": 105.87}, "sites": [["Li", "2e", 0.0886, 0.25, 0.095], ["Ra", "2e", 0.2009, 0.25, 0.7495], ["Bi", "2e", 0.6747, 0.25, 0.6556], ["Se", "2e", 0.1088, 0.25, 0.3719], ["Se", "2e", 0.546, 0.25, 0.3294], ["Se", "2e", 0.7957, 0.25, 0.9737]], "relaxed_in": "r²SCAN+rVV10", "starting_structure": "a guess, made by putting other elements into another crystal's structure, with its cell estimated from like compounds, by learned potentials and a fit to DFT's volumes"}, "values": {"filled_shells": {"Bi 6s": {"electrons_per_atom": 2.0, "centre_eV": -9.8, "lower_mark_eV": -12.9, "upper_mark_eV": -3.1}, "Bi 6p": {"electrons_per_atom": 2.3, "centre_eV": null, "lower_mark_eV": null, "upper_mark_eV": -2.0}, "Se 4p": {"electrons_per_atom": 5.0, "centre_eV": -1.49, "lower_mark_eV": -3.4, "upper_mark_eV": -0.4}}, "shares_within_0.3_eV_of_the_valence_band_top_percent": {"Se 4p": 85, "Bi 6s": 8, "Ra 6d": 4, "the rest": 3}, "shares_within_0.3_eV_of_the_conduction_band_bottom_percent": {"Bi 6p": 58, "Se 4p": 16, "Ra 6d": 4, "the rest": 22}, "shares_of_the_highest_filled_state_percent": {"Se 4p": 86, "Bi 6s": 9, "Ra 6d": 3, "the rest": 3}, "shares_of_the_lowest_empty_state_percent": {"Bi 6p": 63, "Se 4p": 10, "Ra 6d": 2, "the rest": 26}}, "ground_state": {"method": "r²SCAN+rVV10", "program": "our DFT code", "energy_above_hull_meV_per_atom": 0, "magnetic_order": "none"}, "notes_on_the_results": {"notes": ["Part of Bi 6p lies far down, among the s bands, which pull its lower mark down to −10.3 eV, and can pull its centre too, which comes out at −3.53 eV, so neither is given as a value."]}, "run_times": {"this_property": ["Our DFT code, r²SCAN+rVV10 single point with density of states, 2 runs (12 atoms, 54 k-points, 546-point k-mesh for the density of states): 62 to 78 s each on 16 vCPUs (Intel Xeon).", "Of these, the runs added for the analysis of the shells (methods run: r²SCAN+rVV10) used 17 vCPU-minutes.", "Of these, the runs added for the analysis of the band edges (methods run: r²SCAN+rVV10) used 21 vCPU-minutes.", "A calculation may also rest on runs that weren't added for it."]}}